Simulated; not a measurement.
{"series": "Core levels after a step on several surfaces: first GaMe₃ binds at X–H and loses Me as CH₄; and in this step the grafted group loses Me as CH₄ to another X–H", "what_changes": "the surface", "about": "These values are gathered from the members' own records, and the series may have further members that aren't given here. A pair of members is compared in the methods that have both. The methods disagree on it if two put it in opposite orders, each by more than any stated margin, and it's otherwise too close to tell if one is within that margin. Signs are counted likewise. A percentage is null where the mean size is within the margin. Agreement between methods doesn't show that they're right.", "quantities": [{"quantity": "Ga 2p3/2 binding energy from the clean face's vacuum level, in eV", "methods_and_checks": ["Plane-wave PAW DFT in VASP 6.6.1, as the difference of total energies with and without a core hole, corrected on a surface for the hole's periodic images. Each functional takes the same structure, which r²SCAN+rVV10 in our DFT code relaxed, mostly from a learned potential's proposal. Each element's binding energies are tied to one measured line, so the functionals' agreement on their size shows little, and it's their changes between members that test them. The runs have a frozen core, and on our test molecules r²SCAN's 2p shifts of Al, Si, P and S were on average 6 to 7% larger than all-electron PySCF's, by up to 0.6 eV, and some metals' were off by as large a share or more. A small shift whose initial- and final-state parts nearly cancel can be off by a larger one. A member with unlike atoms of an element gives the sort that its note names. Unless the quantity names an element, that atom can be of another element from one member to the next, as the one that binds comes first. Outside metals each face has its own zero, its vacuum level, so a change of binding energy between faces includes that of their potentials, and spectra wouldn't show it as it stands. Members can differ in their site and coverage, and their own records have the known errors."], "members": [{"member": "amorphous InGaZnO₄ with 6.9 OH per nm²", "note": "2p3/2 of Ga in CH3Ga, bonded to C, and to 3 O of the surface; its own record has a doubt; its sort is unchecked against measurements", "r²SCAN": 1122.23, "HSE06": 1122.32, "PBEsol": 1122.07}, {"member": "amorphous SiO₂ with 4.1 OH per nm²", "note": "2p3/2 of Ga in CH3Ga, bonded to C, and to 2 O of the surface; its sort is unchecked against measurements", "r²SCAN": 1124.26, "HSE06": 1124.35, "PBEsol": 1124.05}, {"member": "hydroxylated rutile SnO₂(110), with 4.7 terminal OH and 4.7 bridging OH per nm²", "note": "2p3/2 of Ga in CH3Ga, bonded to C, and to 4 O of the surface; its own record has a doubt; its sort is unchecked against measurements", "r²SCAN": 1123.11, "HSE06": 1123.25, "PBEsol": 1122.84}, {"member": "hydroxylated wurtzite ZnO(0001), with 5.6 bridging OH per nm²", "note": "2p3/2 of Ga in CH3Ga, bonded to C, and to 3 O of the surface; its own record has a doubt; its sort is unchecked against measurements", "r²SCAN": 1119.9, "HSE06": 1119.92, "PBEsol": 1119.85}, {"member": "hydroxylated α-Al₂O₃(0001), with 15.3 bridging OH per nm²", "note": "2p3/2 of Ga in CH3Ga, bonded to C, and to 3 O of the surface; its sort is unchecked against measurements", "r²SCAN": 1121.21, "HSE06": 1121.25, "PBEsol": 1121.07}, {"member": "hydroxylated β-Ga₂O₃(010), with 5.8 terminal OH and 5.8 bridging OH per nm²", "note": "2p3/2 of Ga in CH3Ga, bonded to C, and to 4 O of the surface; its sort is unchecked against measurements", "r²SCAN": 1122.15, "HSE06": 1122.27, "PBEsol": 1121.94}], "agreement": {"margin": 0.1, "all methods": {"on_each_member's_sign": {"agree": 6, "disagree": 0}, "on_each_pair's_order": {"agree": 14, "disagree": 0, "too_close_to_tell": 1}}, "HSE06 against r²SCAN": {"on_each_member's_sign": {"agree": 6, "disagree": 0}, "on_each_pair's_order": {"agree": 14, "disagree": 0, "too_close_to_tell": 1}, "mean_difference": 0.0833, "mean_absolute_difference_as_percent_of_the_mean_size": 0.0, "mean_absolute_difference_in_changes_between_members_as_percent_of_their_mean_size": 3.0}, "PBEsol against r²SCAN": {"on_each_member's_sign": {"agree": 6, "disagree": 0}, "on_each_pair's_order": {"agree": 14, "disagree": 0, "too_close_to_tell": 1}, "mean_difference": -0.173, "mean_absolute_difference_as_percent_of_the_mean_size": 0.0, "mean_absolute_difference_in_changes_between_members_as_percent_of_their_mean_size": 4.9}}}, {"quantity": "C 1s binding energy from the clean face's vacuum level, in eV", "methods_and_checks": ["Plane-wave PAW DFT in VASP 6.6.1, as the difference of total energies with and without a core hole, corrected on a surface for the hole's periodic images. Each functional takes the same structure, which r²SCAN+rVV10 in our DFT code relaxed, mostly from a learned potential's proposal. Each element's binding energies are tied to one measured line, so the functionals' agreement on their size shows little, and it's their changes between members that test them. The runs have a frozen core, and on our test molecules r²SCAN's 2p shifts of Al, Si, P and S were on average 6 to 7% larger than all-electron PySCF's, by up to 0.6 eV, and some metals' were off by as large a share or more. A small shift whose initial- and final-state parts nearly cancel can be off by a larger one. A member with unlike atoms of an element gives the sort that its note names. Unless the quantity names an element, that atom can be of another element from one member to the next, as the one that binds comes first. Outside metals each face has its own zero, its vacuum level, so a change of binding energy between faces includes that of their potentials, and spectra wouldn't show it as it stands. Members can differ in their site and coverage, and their own records have the known errors."], "members": [{"member": "amorphous InGaZnO₄ with 6.9 OH per nm²", "note": "1s of C in CH3Ga, bonded to 3 H and Ga; its own record has a doubt; its sort is unchecked against measurements", "r²SCAN": 288.67, "HSE06": 288.7, "PBEsol": 288.73}, {"member": "amorphous SiO₂ with 4.1 OH per nm²", "note": "1s of C in CH3Ga, bonded to 3 H and Ga; its sort is unchecked against measurements", "r²SCAN": 290.37, "HSE06": 290.4, "PBEsol": 290.41}, {"member": "hydroxylated rutile SnO₂(110), with 4.7 terminal OH and 4.7 bridging OH per nm²", "note": "1s of C in CH3Ga, bonded to 3 H and Ga; its own record has a doubt; its sort is unchecked against measurements", "r²SCAN": 289.07, "HSE06": 289.11, "PBEsol": 289.13}, {"member": "hydroxylated wurtzite ZnO(0001), with 5.6 bridging OH per nm²", "note": "1s of C in CH3Ga, bonded to 3 H and Ga; its own record has a doubt; its sort is unchecked against measurements", "r²SCAN": 287.32, "HSE06": 287.34, "PBEsol": 287.44}, {"member": "hydroxylated α-Al₂O₃(0001), with 15.3 bridging OH per nm²", "note": "1s of C in CH3Ga, bonded to 3 H and Ga; its sort is unchecked against measurements", "r²SCAN": 288.49, "HSE06": 288.51, "PBEsol": 288.56}, {"member": "hydroxylated β-Ga₂O₃(010), with 5.8 terminal OH and 5.8 bridging OH per nm²", "note": "1s of C in CH3Ga, bonded to 3 H and Ga; its sort is unchecked against measurements", "r²SCAN": 288.51, "HSE06": 288.55, "PBEsol": 288.57}], "agreement": {"margin": 0.1, "all methods": {"on_each_member's_sign": {"agree": 6, "disagree": 0}, "on_each_pair's_order": {"agree": 14, "disagree": 0, "too_close_to_tell": 1}}, "HSE06 against r²SCAN": {"on_each_member's_sign": {"agree": 6, "disagree": 0}, "on_each_pair's_order": {"agree": 14, "disagree": 0, "too_close_to_tell": 1}, "mean_difference": 0.03, "mean_absolute_difference_as_percent_of_the_mean_size": 0.0, "mean_absolute_difference_in_changes_between_members_as_percent_of_their_mean_size": 0.9}, "PBEsol against r²SCAN": {"on_each_member's_sign": {"agree": 6, "disagree": 0}, "on_each_pair's_order": {"agree": 14, "disagree": 0, "too_close_to_tell": 1}, "mean_difference": 0.0683, "mean_absolute_difference_as_percent_of_the_mean_size": 0.0, "mean_absolute_difference_in_changes_between_members_as_percent_of_their_mean_size": 2.5}}}, {"quantity": "shift from the substrate's own line, of a surface atom that the species has changed, in eV", "methods_and_checks": ["Plane-wave PAW DFT in VASP 6.6.1, as the difference of total energies with and without a core hole, corrected on a surface for the hole's periodic images. Each functional takes the same structure, which r²SCAN+rVV10 in our DFT code relaxed, mostly from a learned potential's proposal. Each element's binding energies are tied to one measured line, so the functionals' agreement on their size shows little, and it's their changes between members that test them. The runs have a frozen core, and on our test molecules r²SCAN's 2p shifts of Al, Si, P and S were on average 6 to 7% larger than all-electron PySCF's, by up to 0.6 eV, and some metals' were off by as large a share or more. A small shift whose initial- and final-state parts nearly cancel can be off by a larger one. A member with unlike atoms of an element gives the sort that its note names. Unless the quantity names an element, that atom can be of another element from one member to the next, as the one that binds comes first. Outside metals each face has its own zero, its vacuum level, so a change of binding energy between faces includes that of their potentials, and spectra wouldn't show it as it stands. Members can differ in their site and coverage, and their own records have the known errors."], "members": [{"member": "amorphous InGaZnO₄ with 6.9 OH per nm²", "note": "1s of surface O bonded to Ga and In, and to Ga of the species; its own record has a doubt; its sort is unchecked against measurements", "r²SCAN": 0.71, "HSE06": 0.75, "PBEsol": 0.74}, {"member": "amorphous SiO₂ with 4.1 OH per nm²", "note": "1s of surface O bonded to Si, and to Ga of the species; its sort is unchecked against measurements", "r²SCAN": -1.16, "HSE06": -1.16, "PBEsol": -1.07}, {"member": "hydroxylated rutile SnO₂(110), with 4.7 terminal OH and 4.7 bridging OH per nm²", "note": "1s of surface O bonded to H and Sn, and to Ga of the species; its own record has a doubt; its sort is unchecked against measurements", "r²SCAN": 1.38, "HSE06": 1.36, "PBEsol": 1.33}, {"member": "hydroxylated wurtzite ZnO(0001), with 5.6 bridging OH per nm²", "note": "1s of surface O bonded to 2 Zn, and to Ga of the species; its own record has a doubt; its sort is unchecked against measurements. Its polar slab has a field that, by a PBEsol test of one ending, lowers the top's lines against the substrate's own by roughly 0.2 eV, which can be most of a shift.", "r²SCAN": -0.86, "HSE06": -0.82, "PBEsol": -0.84}, {"member": "hydroxylated α-Al₂O₃(0001), with 15.3 bridging OH per nm²", "note": "1s of surface O bonded to 2 Al, and to Ga of the species; its sort is unchecked against measurements", "r²SCAN": -0.23, "HSE06": -0.21, "PBEsol": -0.19}, {"member": "hydroxylated β-Ga₂O₃(010), with 5.8 terminal OH and 5.8 bridging OH per nm²", "note": "1s of surface O bonded to 2 Ga, and to Ga of the species; its sort is unchecked against measurements", "r²SCAN": -0.13, "HSE06": -0.13, "PBEsol": -0.12}], "agreement": {"margin": 0.1, "all methods": {"on_each_member's_sign": {"agree": 6, "disagree": 0}, "on_each_pair's_order": {"agree": 14, "disagree": 0, "too_close_to_tell": 1}}, "HSE06 against r²SCAN": {"on_each_member's_sign": {"agree": 6, "disagree": 0}, "on_each_pair's_order": {"agree": 14, "disagree": 0, "too_close_to_tell": 1}, "mean_difference": 0.0133, "mean_absolute_difference_as_percent_of_the_mean_size": 2.7, "mean_absolute_difference_in_changes_between_members_as_percent_of_their_mean_size": 2.5}, "PBEsol against r²SCAN": {"on_each_member's_sign": {"agree": 6, "disagree": 0}, "on_each_pair's_order": {"agree": 14, "disagree": 0, "too_close_to_tell": 1}, "mean_difference": 0.0233, "mean_absolute_difference_as_percent_of_the_mean_size": 5.4, "mean_absolute_difference_in_changes_between_members_as_percent_of_their_mean_size": 4.6}}}]}